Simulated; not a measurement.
{"formula": "Fe6Ni5Cu", "space_group": "Cmmm", "property": "magnetic ground state among collinear orders", "method": {"name": "r²SCAN", "program": "dft", "known_error": "On metals of V to Ni other than oxides and halides in our tests, it told rightly whether a magnet has a net moment or is an antiferromagnet in 82 of 96, made strong magnets' net moments 14% too large on average, and gave moments to 13 of 22 that have no magnetic order. Its competing phases and elements may have used any of our builds. Put on one zero, their energies agreed within 0.13 meV per atom in nine of ten, but about one magnetic run in fifty ended in another state."}, "notes": ["The moments are spins alone, and a site's is that within a sphere whose radius is about 0.4 of its atom's shortest bond.", "A label such as Fe1 counts that element's sites, in the structure's order.", "Moments that are too large can reverse the polarisation's sign, as they do in iron.", "r²SCAN puts the magnetic metals Cr, Fe and Co too low in energy beside many of their compounds, so one that has been made can seem unstable, most of all where that element is among its competing phases.", "In our tests r²SCAN made most magnetic metals' net moments too large, a few by over half. A weak moment can be several times too large, and even a large one may not be real."], "caution": "Some of these results are doubtful; see the notes after them.", "values": {"magnetic_order": "ferromagnetic", "kind_of_order_is_decided_in_this_method": true, "net_moment_μB_per_formula_unit": 20.7, "magnetisation_T": 1.79, "site_moments_μB": {"Fe1": 2.96, "Fe2": 2.94, "Ni1": 0.8, "Ni2": 0.77, "Ni3": 0.8, "Cu": 0.13}, "spin_polarisation_at_fermi_level_percent": -47, "list_of_orders": [{"order": "parallel spins", "energy_meV_per_magnetic_atom": 0}, {"order": "spins opposed in none of the Fe2–Fe2 pairs at 2.49 Å, none of the Fe1–Fe1 pairs at 3.53 Å and all of the Fe2–Fe2 pairs at 3.63 Å", "energy_meV_per_magnetic_atom": 48}, {"order": "spins opposed in none of the Fe2–Fe2 pairs at 2.49 Å, all of the Fe1–Fe1 pairs at 3.53 Å and none of the Fe2–Fe2 pairs at 3.63 Å", "energy_meV_per_magnetic_atom": 73}, {"order": "spins opposed in all of the Fe2–Fe2 pairs at 2.49 Å, none of the Fe1–Fe1 pairs at 3.53 Å and none of the Fe2–Fe2 pairs at 3.63 Å", "energy_meV_per_magnetic_atom": 131}]}, "structure": {"cell": {"a": 3.544, "b": 10.619, "c": 7.182}, "sites": [["Fe", "4k", 0, 0, 0.2456], ["Fe", "8n", 0, 0.3323, 0.2473], ["Ni", "2b", 0.5, 0, 0], ["Ni", "4i", 0, 0.1665, 0], ["Ni", "4j", 0, 0.1663, 0.5], ["Cu", "2c", 0.5, 0, 0.5]], "relaxed_in": "r²SCAN", "starting_structure": "a calculated one from the Alexandria database"}, "ground_state": {"method": "r²SCAN", "program": "dft", "energy_above_hull_meV_per_atom": 23}, "notes_on_the_results": {"notes": ["By their coarse meshes of k-points, the list's energies can be several meV off.", "The polarisation is averaged over about 0.1 eV, and is negative since it favours the minority spin.", "This is the lowest state found from 28 collinear starts. The list's distances and energies, per Fe or Ni atom, are from rougher runs with fewer k-points, on the structure relaxed from parallel spins. With the two compared states relaxed and with the full k-points, the best other state of short period (spins opposed in none of the Fe2–Fe2 pairs at 2.49 Å, all of Fe1–Fe1 at 3.53 Å and all of Fe2–Fe2 at 3.63 Å) lies 132 meV per Fe or Ni atom higher. An order that turns over less often, as with two layers up and two down, or unevenly, as with one spin in four, lies closer to parallel spins, at +47 meV per Fe or Ni atom with the full k-points, but isn't counted as the best other state. At least one more order whose period is longer than the shortest in its direction lies closer too, and isn't counted either. The list leaves out further states, from +133 up."]}}